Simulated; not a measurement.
{"formula": "BaSnO3", "space_group": "R-3", "property": "elastic stiffness", "method": {"name": "r²SCAN, from the stresses under strains of about 1% with the atoms relaxed, at 0 K", "program": "dft", "known_error": "In our tests of r²SCAN on semiconductors and insulators without moments, the bulk modulus was typically 6% from the measured one (167 crystals), and the shear modulus 4%, mostly too high (57)."}, "notes": ["The constants are the independent ones, in Voigt's notation, with x along a and y in the plane of a and b.", "The first three moduli are a polycrystal's, as Hill's means of Reuss's and Voigt's bounds, and they give the sound speeds and the Debye temperature. The hydrostatic bulk modulus is a single crystal's, in the limit of zero pressure. The minimum conductivity is Cahill's estimate of what vibrations alone would carry in the same solid fully disordered, at high temperature, and isn't the crystal's.", "An elastically stable crystal can still have unstable vibrations.", "The values leave out spin–orbit coupling.", "The remaining notes are on the crystal's structure and ground state.", "The gap in r²SCAN is typically 20 to 30% too narrow, by our tests."], "structure": {"cell": {"a": 5.69, "c": 17.312}, "sites": [["Ba", "6c", 0, 0, 0.1284], ["Sn", "6c", 0, 0, 0.3389], ["O", "18f", 0.0095, 0.4166, 0.9306]], "relaxed_in": "r²SCAN", "starting_structure": "a calculated one from the Open Quantum Materials Database"}, "values": {"bulk_modulus_GPa": 104, "shear_modulus_GPa": 39.8, "young_modulus_GPa": 106, "poisson_ratio": 0.33, "elastically_stable": true, "elastic_constants_GPa": {"C11": 198, "C12": 106, "C13": 60.6, "C33": 126, "C44": 36.8, "C14": 8.8, "C15": 14.2}, "density_g_per_cm3": 6.24, "hydrostatic_bulk_modulus_GPa": 98.8, "bulk_modulus_bounds_GPa": [98.8, 109], "shear_modulus_bounds_GPa": [36.1, 43.5], "universal_anisotropy_index": 1.1, "bulk_over_shear_modulus": 2.6, "young_moduli_along_x_y_z_GPa": [117, 117, 102], "linear_compressibilities_along_x_y_z_per_TPa": [2.11, 2.11, 5.9], "longitudinal_sound_speed_km_per_s": 5.01, "transverse_sound_speed_km_per_s": 2.53, "mean_sound_speed_km_per_s": 2.83, "debye_temperature_K": 333, "minimum_lattice_thermal_conductivity_W_per_m_K": 0.88}, "measured": ["Measured on BaSnO3 (cubic, Pm-3m): Debye temperature 497 K (single crystal, calorimetric).", "Measured on BaSnO3 (cubic, Pm-3m): Debye temperature 522 K (ceramic, from elastic constants).", "Measured on BaSnO3 (cubic, Pm-3m): Debye temperature 522 K (ceramic, from elastic constants, about 95% dense, ultrasonic pulse-echo).", "Measured on BaSnO3 (Pm-3m): Poisson's ratio 0.221 (polycrystal, 95% dense, ultrasonic pulse-echo).", "Measured on BaSnO3 (cubic, Pm-3m): Poisson's ratio 0.22 (ceramic, 298 K, about 95% dense, derived from measured E and G).", "Measured on BaSnO3 (cubic, Pm-3m): Young's modulus 244 GPa (ceramic, 298 K, about 95% dense).", "Measured on BaSnO3 (Pm-3m): Young's modulus 244 GPa (powder, ultrasonic pulse-echo).", "Measured on BaSnO3 (cubic, Pm-3m): bulk modulus 146 GPa (ceramic).", "Measured on BaSnO3 (cubic, Pm-3m): bulk modulus 145.87 GPa (ceramic, 298 K, about 95% dense, derived from measured E and G).", "Measured on BaSnO3 (cubic perovskite, Pm-3m): bulk modulus 178 GPa (powder, high-pressure x-ray diffraction).", "Measured on BaSnO3 (Pm-3m): density 7.24 g/cm³.", "Measured on BaSnO3 (cubic perovskite, Pm-3m): density 7.23 g/cm³ (calculated from measured lattice constant).", "Measured on BaSnO3 (cubic perovskite, Pm-3m): longitudinal speed of sound 6150 m/s.", "Measured on BaSnO3 (Pm-3m): longitudinal speed of sound 6.37 km/s (at 95% of full density, at room temperature, by ultrasonic pulse-echo, on a polycrystal).", "Measured on BaSnO3 (cubic, Pm-3m): longitudinal speed of sound 6150 m/s (single crystal, 298 K, flux-grown).", "Measured on BaSnO3 (cubic, Pm-3m): shear modulus 99.9 GPa (ceramic).", "Measured on BaSnO3 (Pm-3m): shear modulus 99.9 GPa (polycrystal, 95% dense, ultrasonic pulse-echo).", "Measured on BaSnO3 (cubic, Pm-3m): transverse speed of sound 3333 m/s (single crystal, 298 K).", "Measured on BaSnO3 (cubic perovskite, Pm-3m): transverse speed of sound 3333 m/s.", "Measured on BaSnO3 (cubic, Pm-3m): transverse speed of sound 3333 m/s (single crystal, 298 K, flux-grown)."], "ground_state": {"method": "r²SCAN", "program": "dft", "energy_above_hull_meV_per_atom": 113, "magnetic_order": "none"}, "notes_on_the_results": {"notes": ["The remaining notes are on the crystal's structure and ground state.", "The crystal lies 113 meV per atom above another structure of this formula, a measured one (COD 1538370) in space group Pm-3m."]}, "run_times": {"this_property": ["r²SCAN relaxation in a fixed cell for the elastic constants, 4 runs (10 atoms, 100 k-points): from 12 s to 18 s (both of those: 5 steps) on 16 vCPUs (Intel Xeon), summing to 60 s.", "r²SCAN relaxation in a fixed cell for the elastic constants (10 atoms, 100 k-points, 1 step): 5 s on 4 vCPUs (AMD EPYC).", "Together these used 16 vCPU-minutes."]}}